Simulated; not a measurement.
{"formula": "FeI2", "space_group": "C2/m", "property": "dielectric response", "method": {"name": "r²SCAN+U+rVV10 (U = 2.5 eV on Fe) finite displacements for the vibrations and the Born charges, by forces and Berry phases, and HSE06 perturbation theory for the electronic permittivity, at 0 K, in its magnetic order and averaged over that order's domains", "program": "dft", "known_error": "In our tests of this method on magnetic insulators in which HSE06 gave a value, most of them with a U, the electronic permittivity was typically 5% from the measured one (12 crystals, whose mean errors reached 10%), and the static one typically 7% (15, many measured at room temperature, whose mean errors reached 21%), but no tested crystal was made of layers or chains."}, "notes": ["Perturbation theory here doesn't take r²SCAN with spin, so the electronic permittivity is HSE06's, on the same structure.", "The indices and the reflectance, at normal incidence, hold well below the gap and above the vibrations, and the polarisability is by Clausius and Mossotti's relation. A single permittivity is a mean over directions, and the single index and the reflectance follow from the mean electronic permittivity. The principal indices are listed lowest first, and the birefringence is their spread.", "Tensors have x along a and y in the plane of a and b, and a Born tensor is that of the atom at its site's listed position, with a row for each direction of the field.", "The listed frequencies are harmonic, at Γ and transverse, with each degenerate set given once. Stability away from Γ wasn't calculated.", "The values leave out spin–orbit coupling.", "The remaining notes are on the crystal's structure and ground state.", "In our tests on five chlorides and bromides, the gap in r²SCAN with a U was up to 1.5 eV too narrow.", "With spin–orbit coupling a gap in r²SCAN+U+rVV10 is usually too narrow, so it needn't be nearer the real one than the gap without.", "r²SCAN+U+rVV10 can choose the wrong magnetic order, or give one to a crystal that really has none.", "With a U, an order of the d orbitals can distort a crystal far more than it really does."], "caution": "The crystal's structure or ground state is in some doubt; see the notes after the results.", "structure": {"cell": {"a": 6.956, "b": 4.119, "c": 6.773, "beta": 90.5}, "sites": [["Fe", "2a", 0, 0, 0], ["I", "4i", 0.3326, 0, 0.2397]], "relaxed_in": "r²SCAN+U+rVV10 (U = 2.5 eV on Fe)", "starting_structure": "a calculated one from the Materials Project"}, "values": {"static_permittivity": 8.16, "electronic_permittivity": 4.88, "ionic_permittivity": 3.28, "refractive_index": 2.21, "principal_refractive_indices": [2.037, 2.254, 2.325], "birefringence": 0.288, "reflectance_below_the_gap": 0.142, "electronic_polarisability_Å3_per_formula_unit": 13.1, "static_permittivity_tensor": [[10.6, 0, 0.13], [0, 9.04, 0], [0.13, 0, 4.8]], "electronic_permittivity_tensor": [[5.4, 0, 0.1], [0, 5.08, 0], [0.1, 0, 4.16]], "born_charges_e": [{"site": "Fe", "mean": 2.2, "tensor": [[2.84, 0, 0.15], [0, 2.38, 0], [0.15, 0, 1.38]]}, {"site": "I", "mean": -1.1, "tensor": [[-1.42, 0, -0.07], [0, -1.19, 0], [-0.08, 0, -0.69]]}], "infrared_active_frequencies_cm-1": [126, 128, 184], "permittivity_that_each_adds": [1.32, 1.67, 0.29], "other_optical_frequencies_cm-1": [68, 70, 118], "highest_polar_longitudinal_frequency_cm-1": 204}, "ground_state": {"method": "r²SCAN+U+rVV10", "program": "dft", "energy_above_hull_meV_per_atom": 0, "magnetic_order": "antiferromagnetic"}, "notes_on_the_results": {"notes": ["Light that passes straight through the layers has indices of 2.254 and 2.323, which differ by 0.069.", "For a field straight across the layers the static permittivity is 4.80. Of the 3.28 that the ions add to the mean permittivity, 1.67 comes from the vibration at 128 cm⁻¹ (kinetic energy 82% Fe and 18% I), 1.32 from that at 126 cm⁻¹ (82% Fe and 18% I) and 0.29 from that at 184 cm⁻¹ (82% Fe and 18% I). The polar vibrations' mean frequency, weighted by what each adds and taken over inverse squares, is 130 cm⁻¹.", "The lowest optical vibration's kinetic energy is 100% I, and the highest one's 82% Fe and 18% I.", "The structure's symmetry forbids piezoelectricity.", "For comparison, the crystal was relaxed again and calculated wholly in PBEsol, with a U of 3.5 eV on Fe, without dispersion forces. Its volume there is 0.7% smaller. Its gap on the k-mesh is then 1.43 eV. That gives a mean electronic permittivity of 5.54 and a static one of 8.60, with the lowest vibration at 68 cm⁻¹. That relaxation, and any run in PBEsol with phonons or Berry phases, count in this record's times, but not in its values.", "The remaining notes are on the crystal's structure and ground state.", "The crystal's relaxation began in space group P-3m1 with 3 atoms in the primitive cell, and didn't keep that symmetry.", "An estimate puts this formula's other structure higher. It rests on a stored DFT result in the DFT code's r²SCAN+U, shifted by a fit to the scale of the DFT code's r²SCAN+U+rVV10. Only the shift depends on a structure that a learned potential relaxed.", "In rougher runs, whose k-points may differ, another magnetic order lies only 1.5 meV per Fe below the one that is given, and has a gap in r²SCAN+U+rVV10 that is about 0.4 eV narrower."]}, "run_times": {"this_property": ["r²SCAN+U+rVV10 finite-difference Γ-point phonons with their ground state (6 atoms, 96 k-points, spin-polarised): 4.1 min on 16 vCPUs (AMD EPYC).", "r²SCAN+U+rVV10 single point with Berry-phase polarisation, 10 runs (6 atoms, 140 k-points, spin-polarised): 11 to 66 s each on 16 vCPUs, summing to 6.2 min.", "HSE06 single point (6 atoms, 36 k-points, spin-polarised): 2.9 h on 16 vCPUs (AMD EPYC).", "HSE06 DFPT permittivity and Born charges with their ground state (6 atoms, 36 k-points, further k-points of its own for the field's response, spin-polarised): 11 min on 32 vCPUs (Intel Xeon).", "PBEsol+U single point, 4 runs (6 atoms, spin-polarised): from 7 s (36 k-points, light settings) to 17 s (54 k-points) on 4 vCPUs, summing to 48 s.", "PBEsol+U search for the lowest filling of the orbitals, 2 runs (6 atoms, 16 k-points, spin-polarised, light settings): 11 to 75 s each on 4 vCPUs (Intel Xeon).", "PBEsol+U relaxation (6 atoms, 54 k-points, spin-polarised, 7 steps): 29 s on 4 vCPUs (AMD EPYC).", "PBEsol+U relaxation (6 atoms, 240 k-points, spin-polarised, 4 steps): 20 s on 16 vCPUs (AMD EPYC).", "PBEsol+U single point with band energies, 2 runs (6 atoms, 240 k-points, spin-polarised): 13 s (bands at 45 k-points) and 15 s (bands at 200 k-points) on 16 vCPUs (AMD EPYC).", "PBEsol+U DFPT Γ-point phonons, permittivity and Born charges with their ground state (6 atoms, 128 k-points, 240-point k-mesh for the field's response in a reduced basis, 432-point k-mesh for the sum of the electric susceptibility, spin-polarised): 26 min on 16 vCPUs (Intel Xeon).", "Together these used 62 vCPU-hours."]}}